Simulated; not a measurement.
{"formula": "AgCdInS3", "space_group": "Cm", "property": "self-trapping of a carrier as a small polaron", "of": {"carrier": "electron"}, "method": {"name": "r²SCAN+rVV10 supercell at one k-point, searched from several distortions in PBEsol, with the carrier's self-interaction avoided by taking its energy from an orbital of the distorted, neutral cell and its forces from a run with a twentieth of it, and corrected for the cell's size", "program": "VASP 6.6.1, with our DFT code for the permittivities, and pydefect 0.10.1 for the correction", "known_error": "In 34 cases in oxides and halides, of which only three were free holes, it agreed with measurement on whether a carrier traps itself."}, "notes": ["A starting distortion around a single atom was calculated for In, and for no other element.", "Only a few of the crystal's bonds and sites were distorted, so a trap elsewhere isn't ruled out.", "The remaining notes are on the crystal's structure and ground state.", "r²SCAN+rVV10 puts Cu's and Ag's filled d levels too high, so such a compound's gap is typically 0.6 to 1.1 eV too narrow, and can close."], "structure": {"cell": {"a": 13.647, "b": 4.076, "c": 5.87, "beta": 115.59}, "sites": [["Ag", "2a", 0, 0, 0], ["Cd", "2a", 0.3358, 0, 0.3373], ["In", "2a", 0.6627, 0, 0.6511], ["S", "2a", 0.167, 0, 0.9073], ["S", "2a", 0.5004, 0, 0.2547], ["S", "2a", 0.829, 0, 0.5848]], "relaxed_in": "r²SCAN+rVV10", "starting_structure": "a calculated one, made by putting other elements into a structure from the Materials Project or the Crystallography Open Database and relaxing it with the learned potential PET-OMat"}, "values": {"trapping_energy_eV": 0.0}, "ground_state": {"method": "r²SCAN+rVV10", "program": "our DFT code", "energy_above_hull_meV_per_atom": 20, "magnetic_order": "none"}, "notes_on_the_results": {"notes": ["The supercell has 48 atoms, and its images lie 10.0 Å apart. In that cell, at one mean-value k-point, away from Γ, VASP relaxed two starting distortions with PBEsol, in which none bound the electron, and then the likeliest that hadn't stayed localised with r²SCAN+rVV10. In r²SCAN+rVV10, at that k-point, the undistorted cell's lowest empty orbital is 57% on S, 24% on In, 10% on Cd and 10% on Ag, counting only what lies within spheres about the atoms, which would miss much of it if it is s-like.", "No self-trapped electron was found. Held on a single In (one with 4 S neighbours), it costs 1.2 eV more than a free one in PBEsol. From the likeliest other starting structure it spread too far to count as localised in both functionals, even when the forces that it exerts on the atoms were artificially increased. So the trapping energy is given as 0. A large polaron, wider than the cell, isn't ruled out."]}, "run_times": {"this_property": ["Our DFT code, r²SCAN single point, 2 runs (6 atoms): 6 s (64 k-points) and 18 s (243 k-points) on 4 vCPUs (Intel Xeon).", "Our DFT code, r²SCAN single point with band energies, 2 runs (6 atoms, 144 k-points): 10 s (bands at 10 k-points) and 29 s (bands at 283 k-points) on 4 vCPUs (Intel Xeon).", "Our DFT code, r²SCAN DFPT Γ-point phonons, permittivity and Born charges with their ground state (6 atoms, 243 k-points, further k-points of its own for the field's response): 7 s on one H100 GPU.", "pydefect, finite-size charge corrections, 2 runs: 3 s each on 4 vCPUs (AMD EPYC)."]}}